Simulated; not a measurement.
{"formula": "Rh5Ga3", "space_group": "Cmmm", "property": "relaxed structure and formation energy", "method": {"name": "r²SCAN", "program": "dft", "known_error": "On alloys and other crystals with few anions or none in our tests, it missed measured formation enthalpies by 0.05 eV per atom and volumes by 1.5% on average. Its competing phases and elements may have used any of our builds. Put on one zero, their energies agreed within 0.13 meV per atom in nine of ten, but about one magnetic run in fifty ended in another state."}, "notes": ["A learned potential took the relaxation's first steps, and DFT finished it. No distortion of lower symmetry was looked for, except any that an order of spins or orbitals brings, so the crystal may be unstable against one.", "The hull is built from a list of measured and predicted phases of these elements, in the same method. Most of those were relaxed by a learned potential and then loosely by DFT, which in a few left the potential's cell as it was.", "In our tests the cohesive energies of 22 transition metals missed by 0.4 eV per atom on average, and a compound carries its elements' errors in proportion.", "The states at the Fermi level are averaged over about 0.1 eV.", "A label such as Rh1 counts that element's sites, in the structure's order.", "The formation energy is relative to fcc Rh and α-Ga.", "Our list of phases has no other structure of this formula, so none was compared."], "values": {"formation_energy_eV_per_atom": -0.518, "energy_above_hull_meV_per_atom": 29, "cohesive_energy_eV_per_atom": 4.98, "band_gap_eV": 0.0, "states_at_fermi_level_per_eV_per_atom": 0.55, "unenhanced_sommerfeld_coefficient_mJ_per_K2_per_mol_of_atoms": 1.3, "density_g_per_cm3": 10.94, "volume_Å3_per_atom": 13.73, "magnetic_order": "none", "dimensions_of_bonding": 3, "is_polar": false, "nearest_neighbours_Å": {"Rh–Ga": 2.49, "Rh–Rh": 2.64}, "neighbours": {"Rh1": "8 Rh (4 at 2.64 and 4 at 2.73 Å) and 4 Ga at 2.74 Å [cuboctahedron]", "Rh2": "6 Ga (4 at 2.62 and 2 at 2.64 Å) and 6 Rh (2 at 2.64 and 4 at 2.90 Å)", "Rh3": "6 Ga (2 at 2.49, 2 at 2.60 and 2 at 2.71 Å) and 7 Rh (2 at 2.73 and 5 at 2.90 Å)", "Ga1": "8 Rh (4 at 2.49 and 4 at 2.64 Å) and 4 Ga at 3.05 Å", "Ga2": "10 Rh at 2.60 to 2.74 Å and 2 Ga at 3.05 Å"}, "lowest_mixture_of_other_formulas": [{"formula": "Rh2Ga", "space_group": "Pnma", "share_of_atoms": 0.75, "formation_energy_eV_per_atom": -0.487, "structure_is_from": "Alexandria"}, {"formula": "RhGa", "space_group": "Pm-3m", "share_of_atoms": 0.25, "formation_energy_eV_per_atom": -0.727, "structure_is_from": "the Materials Project"}], "energy_above_that_mixture_meV_per_atom": 29}, "structure": {"cell": {"a": 6.557, "b": 8.267, "c": 4.052}, "sites": [["Rh", "2a", 0, 0, 0], ["Rh", "4e", 0.25, 0.25, 0], ["Rh", "4h", 0.2786, 0, 0.5], ["Ga", "2b", 0.5, 0, 0], ["Ga", "4j", 0, 0.2237, 0.5]], "relaxed_in": "r²SCAN", "before_relaxation": {"source": "a calculated one from the Alexandria database", "space_group": "Cmmm", "cell": {"a": 6.674, "b": 8.326, "c": 4.081}, "sites": [["Rh", "2a", 0, 0, 0], ["Rh", "4e", 0.25, 0.25, 0], ["Rh", "4h", 0.2797, 0, 0.5], ["Ga", "2b", 0.5, 0, 0], ["Ga", "4j", 0, 0.2222, 0.5]]}}, "notes_on_the_results": {"notes": ["The relaxed crystal is itself among the listed phases, one from Alexandria.", "No lower state came from starting with parallel or opposed spins."]}, "run_times": {"relaxation_and_ground_state": ["The learned potential PET-MAD, first guess at the structure, which DFT may not use (8 atoms): 11 s on 4 vCPUs (Intel Xeon).", "r²SCAN single point, 9 runs (8 atoms): from 8 s (288 k-points, light settings) to 19 s (288 k-points, spin-polarised, light settings) on 4 vCPUs (AMD EPYC), summing to 1.9 min.", "r²SCAN single point, 3 runs (16 atoms, spin-polarised, light settings): from 9 s (144 k-points) to 17 s (180 k-points) on 16 vCPUs (AMD EPYC), summing to 38 s.", "r²SCAN relaxation, 2 runs (8 atoms, 5 steps): 7 s (336 k-points) and 11 s (768 k-points) on 16 vCPUs (AMD EPYC).", "r²SCAN single point with band energies (8 atoms, 432 k-points, bands at 321 k-points): 12 s on 16 vCPUs (AMD EPYC).", "Together these used 26 vCPU-minutes."]}}